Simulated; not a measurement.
{"formula": "CrFeRh2", "space_group": "Pmmm", "property": "electric field gradients and quadrupole couplings", "method": {"name": "r²SCAN", "program": "dft", "known_error": "In our tests on 74 crystals, none a known magnet or with a U, 83 quadrupole couplings lay typically 10% from the measured ones, but small ones can be far off, and in four salts with nearly degenerate d orbitals Fe's Mössbauer splittings were mostly 1.6 to 3 times too large."}, "notes": ["The gradients are for atoms at rest. Vzz is the tensor's principal value of largest size. A coupling is the size of eQVzz/h, for the isotope's tabulated quadrupole moment Q (Stone, IAEA, INDC(NDS)-0833, 2021).", "The gradients are those of the magnetic state, whose order, uneven filling of the orbitals or slight distortion can give a site a gradient or an asymmetry that the structure's symmetry forbids. Where it makes a site's atoms differ, the largest is given. An NQR line leaves out the hyperfine field of that order, which would split it.", "The remaining notes are on the crystal's structure and ground state.", "r²SCAN puts the magnetic metals Cr, Fe and Co too low in energy beside many of their compounds, so one that has been made can seem unstable, most of all where that element is among its competing phases.", "r²SCAN can give a metal moments that are too large, or that the real one lacks, and can choose the wrong order."], "caution": "Some of these results are doubtful; see the notes after them.", "structure": {"cell": {"a": 2.73, "b": 3.561, "c": 5.451}, "sites": [["Cr", "1a", 0, 0, 0], ["Fe", "1c", 0, 0, 0.5], ["Rh", "2t", 0.5, 0.5, 0.2545]], "relaxed_in": "r²SCAN", "starting_structure": "a calculated one from the Alexandria database"}, "values": {"sites": {"Cr": {"Vzz_1e21_V_per_m2": 1.16, "asymmetry": 0.89, "Vzz_axis": "along c (towards a neighbouring Fe)", "isotope": "53Cr", "quadrupole_coupling_size_MHz": 4.21, "highest_NQR_line_MHz": 2.37}, "Fe": {"Vzz_1e21_V_per_m2": -1.8, "asymmetry": 0.07}, "Rh": {"Vzz_1e21_V_per_m2": 4.34, "asymmetry": 0.03}}}, "ground_state": {"method": "r²SCAN", "program": "dft", "energy_above_hull_meV_per_atom": 35, "magnetic_order": "antiferromagnetic"}, "notes_on_the_results": {"notes": ["By Löwdin's projections, Cr's d orbitals hold 4.94 electrons, and dxy + dx²−y² − (dxz + dyz)/2 − dz² is +0.06, with z along the axis of Vzz. These counts move charge from anions to cations, so they compare only between sites with like neighbours, and to about 0.03 electron. A positive imbalance makes Vzz more positive, but uneven p orbitals, which aren't counted, often outweigh it.", "At Fe and Rh, a coarser mesh of k-points may change the gradient by up to a quarter, or by 0.04 × 10²¹ V/m² where it is small.", "Where the asymmetry is near 1, Vzz's sign and axis say little.", "The remaining notes are on the crystal's structure and ground state.", "Another structure of this formula, one from OQMD in space group I4/mmm, lies 15 meV per atom below the crystal."]}, "run_times": {"this_property": ["r²SCAN single point with electric field gradients, 2 runs (8 atoms, spin-polarised): 28 s (1,764 k-points) and 51 s (3,630 k-points) on 16 vCPUs (AMD EPYC).", "r²SCAN single point (8 atoms, 840 k-points, spin-polarised): 33 s on 16 vCPUs (Intel Xeon).", "Together these used 30 vCPU-minutes."]}}